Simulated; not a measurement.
{"formula": "BaCoOS", "space_group": "Cmcm", "property": "vacancy", "of": {"defect": "S vacancy", "charge": 0}, "method": {"name": "r²SCAN supercell, relaxed in a fixed cell", "program": "dft", "known_error": "In 25 pure metals the vacancy's energy was 0.3 eV from the measured one on average and up to 1.1 eV off, and five vacancies other than O's in compounds with a gap were 0.2 to 1.1 eV too low; no alloy or metallic compound was checked, and of magnetic compounds only two oxides, whose O vacancies were 0.3 and 0.9 eV too high."}, "notes": ["It is in an antiferromagnetic supercell of 64 atoms that repeats every 10.6 Å.", "In the compound the chemical potential of S is at most its element's, and wherever it is lower, the vacancy costs less by as much.", "Only the neutral defect was calculated, though in a crystal with a gap a charged one may cost less.", "The remaining notes are on the crystal's structure and ground state.", "r²SCAN can choose the wrong magnetic order, or give one to a crystal that really has none.", "r²SCAN puts the magnetic metals Cr, Fe and Co too low in energy beside many of their compounds, so this crystal's energy above the hull may be too high."], "caution": "The crystal's structure or ground state is in some doubt; see the notes after the results.", "structure": {"cell": {"a": 3.961, "b": 12.708, "c": 6.089}, "sites": [["Ba", "4c", 0, 0.386, 0.25], ["Co", "4c", 0, 0.0939, 0.25], ["O", "4a", 0, 0, 0], ["S", "4c", 0, 0.6874, 0.25]], "relaxed_in": "r²SCAN", "starting_structure": "a calculated one from the Materials Project"}, "values": {"formation_energy_with_its_atom_put_in_its_element_eV": 4.08, "the_same_with_no_atom_moved_eV": 4.3, "element_as": "orthorhombic S₈ (space group Fddd)", "change_of_net_moment_muB": 0.0}, "ground_state": {"method": "r²SCAN", "program": "dft", "energy_above_hull_meV_per_atom": 15, "magnetic_order": "antiferromagnetic"}, "notes_on_the_results": {"notes": ["Relaxing moves the nearest atoms: 2 Co by 0.28 Å outwards on average.", "The crystal's gap in r²SCAN is 1.30 eV, and the vacancy leaves 4.0 electrons in it, about 0.5 eV above the valence band. Further filled levels lie up to about 0.1 eV above the valence band.", "A learned potential (PET-OMat) gave DFT its first guess, and found no other low minimum by pushing the atoms around this vacancy. From the undistorted crystal, DFT reached the same energy.", "The remaining notes are on the crystal's structure and ground state.", "Without a U, the gap in r²SCAN of a compound with moments on an open d shell can be several times too narrow."]}, "run_times": {"this_property": ["The learned potential PET-OMat, relaxations of a supercell with a vacancy (63 atoms, 1 defect position): 50 s on 16 vCPUs (AMD EPYC).", "r²SCAN relaxation in a fixed cell, 3 runs (9 k-points, spin-polarised): from 70 s (64 atoms, 4 steps) to 88 s (63 atoms, 6 steps) on 16 vCPUs (AMD EPYC), summing to 3.9 min.", "r²SCAN single point, 3 runs (spin-polarised): from 9 s (16 atoms, 64 k-points) to 81 s (63 atoms, 16 k-points) on 16 vCPUs (AMD EPYC), summing to 2.2 min.", "r²SCAN single point (16 atoms, 36 k-points, spin-polarised): 20 s on 4 vCPUs (AMD EPYC).", "Together these used 1.9 vCPU-hours.", "Its runs, timed or not, include those on the perfect crystal, but not any shared ones behind its element's energy."]}}